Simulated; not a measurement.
{"molecule": "La(OMe)", "what": "How methoxolanthanum ionises, takes up an electron and breaks into ions, in the gas", "formula": "CH3LaO", "ligands": {"OMe": "methoxo"}, "about": "Each species is calculated as one molecule in vacuum, in its lowest form found. Molecules are chosen to fill series, and some have never been made.", "series": ["The ions of M(OMe), in the gas", "The ions of LaX, in the gas", "The ions of La(OMe)ₙ, in the gas", "Ions by the loss of OMe from M(OMe), in the gas", "Ions by the loss of X from LaX, in the gas", "Ions by the loss of OMe from La(OMe)ₙ, in the gas"], "method": {"program": "PySCF 2.15.1, with density fitting. Our own code converges most of its orbitals, by direct minimisation, moves the atoms, and does some of its sums in a faster order.", "structures": "Relaxed in ωB97X-D3(BJ) and def2-TZVP (def2-SVP on C and H past 12 atoms), with core potentials beyond Kr, and with diffuse s and p functions for an anion. Differences of its forces gave the harmonic vibrations. Hirshfeld's charges and spins rest on spherical, spin-restricted Hartree–Fock atoms in their ground configurations, with fractional fillings.", "search": "A neutral's shapes, conformers and spins were searched with the learned potential OrbMol-v2, and then with DFT. Each ion was relaxed in its likely spins, first in def2-SVP, from the neutral's structure, from forms that the potential proposed and, with up to 8 atoms, from stretched and bent ones. It's the lowest form that any start reached, even if its bonds changed. Other isomers weren't searched for, and may lie lower.", "energies": "Differences of single points on those structures, with all electrons and scalar relativity (X2C), in x2c-TZVPPall with diffuse s, p and d functions (on H, x2c-TZVPall with a diffuse s). Each electronic state is the lowest found in ωB97X-D3(BJ), and the other methods start from it. Open shells are unrestricted, and so is a singlet where that was found to lower it. The main method is ωB97M-V, whose VV10 term is added after convergence, and B2GP-PLYP is a double hybrid. Each species has the spin that is lowest in ωB97M-V, unless all three other functionals put another lower. PBE0, and r²SCAN more so, tend to spread a hole or an extra electron too widely, which makes such ions too stable. An anion counts only if it holds its electron, in ωB97M-V and at its own structure, since the energy of one that doesn't depends on the basis.", "CCSD(T)": "On BHandHLYP's determinant of the same state, in x2c-QZVPPall with diffuse s to f functions (on H, x2c-TZVPPall with diffuse s and p). The empty orbitals are cut to the natural ones with fillings over about 10⁻⁴, and MP2 adds the rest. The valence is correlated, with the outer core of groups 1 to 12 and the filled d shell of groups 13 and 14. It isn't extrapolated to a complete basis.", "shared_terms": "Every method's value includes the same spin–orbit shift, from two-component X2C with Boettger's screening, in a split-valence basis, with 30% exact and 70% non-collinear Slater exchange, whose spin part is scaled where a transition metal's spin would otherwise change. In tests that scaling itself lowered a state by up to 0.14 eV (2% of an ionisation energy), and which states had it isn't recorded. The shift can also miss much of a degenerate level's lowering, which matters most in small radicals of heavy metals. Adiabatic values and thresholds are for 0 K, with the same unscaled zero-point energies. Vertical ones have none. An affinity is positive where the anion lies below the neutral.", "neutrals_whose_search_was_refined_in_PBE0-D3(BJ)_in_dft": ["OCH3"]}, "checks_against_measurements": ["On 24 measured vertical ionisation energies of transition metals' compounds (d⁰ and d¹⁰ halides and oxides, metallocenes and two carbonyls), ωB97M-V is off by a mean of 0.22 eV (2.3%), which passes the limit of 5% that was set beforehand, as do its trends. It had no case like this one, so this counts as unchecked.", "On 23 measured adiabatic ionisation energies of transition metals' compounds (small oxides, carbonyls, Cp compounds and three monofluorides), ωB97M-V is off by a mean of 0.22 eV (2.9%), which passes the limit of 5% that was set beforehand, as do its trends. It had no case like this one, so this counts as unchecked.", "On 36 measured adiabatic electron affinities of transition metals' compounds (mostly oxides and carbonyls, with only two halides), ωB97M-V is off by a mean of 0.20 eV (9.8%), which passes the limit of 12% that was set beforehand, as do its trends. It had no case like this one, so this counts as unchecked.", "On 14 measured vertical detachment energies (two thirds of them of metal halides' closed-shell anions), ωB97M-V is off by a mean of 0.13 eV (2.7%), but that is too few to judge. It gave no value for 1 more. Its mean signed error is -2.0%, and its largest is 0.22 eV. Its differences between related molecules are 17% off, and 5 of the 5 that are clearly not zero have the right sign. The other methods' mean errors are PBE0-D3(BJ) 11.1% on 14, r²SCAN-D4 15.0% on 14, B2GP-PLYP-D3(BJ) 5.4% on 14, CCSD(T) 1.2% on 14.", "On 16 measured thresholds of dissociative ionisation (of halomethanes, three hydrides and three carbonyls), ωB97M-V is off by a mean of 0.25 eV (2.1%), which passes the limit of 3% that was set beforehand, as do its trends. It had no case like this one, so this counts as unchecked.", "Vertical affinities and the other thresholds have no check of their own."], "check_of_the_search": "120 of these molecules, of up to 25 atoms, were drawn at random and calculated again from other starts, with twice the search. Of 63 main-group ones, 59 kept their ionisation energies and adiabatic affinity within 0.05 eV (about 0.5% of an ionisation energy), and in 1 a value changed by over 0.2 eV or only one search found the ion. Of 57 with a transition metal, 54 kept their ionisation energies and adiabatic affinity within 0.05 eV (about 0.5% of an ionisation energy), and in none a value changed by over 0.2 eV or only one search found the ion.", "check_in_a_second_code": "Psi4 1.11 repeated ωB97M-V's single points for 56 small molecules drawn at random, from its own first guess and with no search for the electronic state. Of 99 adiabatic ionisation energies and affinities, 88 agree within 0.02 eV (about 0.2% of an ionisation energy, or 1% of an affinity), and 9 differ by over 0.1 eV. In 8 of those Psi4's total energies are the higher, as they would be if it stopped in a higher state. The median difference is 0.3 meV. ", "doubts": ["One determinant may give only part of the spin–orbit lowering of the free La, so thresholds that produce it may be too high.", "One determinant may give only part of the spin–orbit lowering of the free La⁺, so thresholds that produce it may be too high.", "One determinant may give only part of the spin–orbit lowering of the free La⁻, so thresholds that produce it may be too high.", "Some of these results are doubtful; see the notes after them."], "ionisation": {"vertical_ionisation_energy": {"eV": {"ωB97M-V": 5.31, "PBE0-D3(BJ)": 5.27, "r²SCAN-D4": 5.27, "B2GP-PLYP-D3(BJ)": 5.4, "CCSD(T)": 5.5}, "agreement": "They agree on its sign, and span 0.23 eV (4% of ωB97M-V's).", "of_which_eV": {"spin–orbit": 0.02}}, "adiabatic_ionisation_energy": {"eV": {"ωB97M-V": 5.28, "PBE0-D3(BJ)": 5.24, "r²SCAN-D4": 5.24, "B2GP-PLYP-D3(BJ)": 5.38, "CCSD(T)": 5.47}, "agreement": "They agree on its sign, and span 0.23 eV (4% of ωB97M-V's).", "of_which_eV": {"zero-point": 0.01, "spin–orbit": 0.02}}, "the_ion's_relaxation_from_the_neutral's_structure_in_ωB97M-V_eV": -0.03, "the_orbital_that_is_emptied_in_ωB97M-V": {"percent_on": {"La 6s": 88, "La 5d": 9}, "rms_radius_Å": 2.5, "without_that_electron_it_is_a": "doublet"}}, "attachment": {"vertical_electron_affinity": {"eV": {"ωB97M-V": 0.26, "PBE0-D3(BJ)": 0.46, "r²SCAN-D4": 0.47, "B2GP-PLYP-D3(BJ)": 0.26, "CCSD(T)": 0.38}, "agreement": "They agree on its sign, and span 0.21 eV (81% of ωB97M-V's).", "of_which_eV": {"spin–orbit": 0.04}}, "adiabatic_electron_affinity": {"eV": {"ωB97M-V": 0.32, "PBE0-D3(BJ)": 0.49, "r²SCAN-D4": 0.51, "B2GP-PLYP-D3(BJ)": 0.31, "CCSD(T)": 0.43}, "agreement": "They agree on its sign, and span 0.20 eV (62% of ωB97M-V's).", "of_which_eV": {"zero-point": 0.02, "spin–orbit": 0.06}}, "anion's_vertical_detachment_energy": {"eV": {"ωB97M-V": 0.44, "PBE0-D3(BJ)": 0.59, "r²SCAN-D4": 0.58, "B2GP-PLYP-D3(BJ)": 0.43, "CCSD(T)": 0.55}, "agreement": "They agree on its sign, and span 0.16 eV (36% of ωB97M-V's).", "of_which_eV": {"spin–orbit": 0.04}}, "the_ion's_relaxation_from_the_neutral's_structure_in_ωB97M-V_eV": -0.01, "the_extra_electron's_orbital_in_the_relaxed_anion_in_ωB97M-V": {"percent_on": {"La 5d": 94, "beyond the free atoms' filled and partly filled shells": 6}, "rms_radius_Å": 2.0, "without_that_electron_it_is_a": "singlet"}}, "breaking": {"a_threshold_is": "The least energy that an electron has to bring, for two parts at rest in their lowest forms. An ion can appear later than that, since no barrier or rate of breaking is calculated, and attachment happens only at the molecule's resonances, which aren't calculated either. A negative threshold means that the step gives out energy. To break a bond into neutrals or an ion pair, an electron usually has to excite the molecule first, which can take several eV more than the energy given. Only the breaks that are listed were calculated, and another, such as one within a ligand or the loss of H2 or HX, may need less.", "breaks": [{"parts": [{"species": "La", "name": "lanthanum atom", "spins": {"La": "doublet", "La⁺": "triplet", "La⁻": "triplet"}, "in_ωB97M-V_eV": {"adiabatic ionisation energy": 5.5, "adiabatic electron affinity": 0.22}}, {"species": "OCH3", "name": "methoxy radical", "spins": {"OCH3": "doublet", "OCH3⁺": "singlet", "OCH3⁻": "singlet"}, "in_ωB97M-V_eV": {"adiabatic ionisation energy, to OCH3⁺ (rearranged)": 7.17, "adiabatic electron affinity": 1.46}, "notes": ["OCH3⁺ has 1 stretched or broken C–H bond (1.89 Å) and 1 new O–H contact at a bonding distance (0.98 Å).", "In the search's def2-SVP, the lowest form with the neutral's bonds is a triplet 3.5 eV higher, which may not be a minimum."]}], "thresholds": [{"bond dissociation energy at 0 K": "La(OMe) → La + OCH3", "eV": {"ωB97M-V": 4.91, "PBE0-D3(BJ)": 4.72, "r²SCAN-D4": 4.66, "B2GP-PLYP-D3(BJ)": 5.03, "CCSD(T)": 5.05}, "agreement": "They agree on its sign, and span 0.39 eV (8% of ωB97M-V's).", "of_which_eV": {"zero-point": -0.11, "spin–orbit": -0.11}}, {"dissociative ionisation": "e⁻ + La(OMe) → La⁺ + OCH3 + 2 e⁻", "eV": {"ωB97M-V": 10.41, "PBE0-D3(BJ)": 10.22, "r²SCAN-D4": 10.19, "B2GP-PLYP-D3(BJ)": 10.62, "CCSD(T)": 10.72}, "agreement": "They agree on its sign, and span 0.53 eV (5% of ωB97M-V's).", "of_which_eV": {"zero-point": -0.11, "spin–orbit": -0.03}, "dissociation_energy_of_La(OMe)⁺_into_these_in_ωB97M-V_eV": 5.13}, {"dissociative ionisation": "e⁻ + La(OMe) → La + OCH3⁺ (rearranged) + 2 e⁻", "eV": {"ωB97M-V": 12.09, "PBE0-D3(BJ)": 12.09, "r²SCAN-D4": 12.1, "B2GP-PLYP-D3(BJ)": 12.21, "CCSD(T)": 12.19}, "agreement": "They agree on its sign, and span 0.12 eV (1% of ωB97M-V's).", "of_which_eV": {"zero-point": 0.0, "spin–orbit": -0.11}, "dissociation_energy_of_La(OMe)⁺_into_these_in_ωB97M-V_eV": 6.8}, {"dissociative attachment": "e⁻ + La(OMe) → La⁻ + OCH3", "eV": {"ωB97M-V": 4.7, "PBE0-D3(BJ)": 4.31, "r²SCAN-D4": 4.25, "B2GP-PLYP-D3(BJ)": 4.74, "CCSD(T)": 4.65}, "agreement": "They agree on its sign, and span 0.49 eV (10% of ωB97M-V's).", "of_which_eV": {"zero-point": -0.11, "spin–orbit": -0.01}, "dissociation_energy_of_La(OMe)⁻_into_these_in_ωB97M-V_eV": 5.02}, {"dissociative attachment": "e⁻ + La(OMe) → La + OCH3⁻", "eV": {"ωB97M-V": 3.45, "PBE0-D3(BJ)": 3.35, "r²SCAN-D4": 3.27, "B2GP-PLYP-D3(BJ)": 3.53, "CCSD(T)": 3.51}, "agreement": "They agree on its sign, and span 0.26 eV (8% of ωB97M-V's).", "of_which_eV": {"zero-point": -0.14, "spin–orbit": -0.11}, "dissociation_energy_of_La(OMe)⁻_into_these_in_ωB97M-V_eV": 3.77}, {"ion pair": "e⁻ + La(OMe) → La⁺ + OCH3⁻ + e⁻", "eV": {"ωB97M-V": 8.95, "PBE0-D3(BJ)": 8.85, "r²SCAN-D4": 8.81, "B2GP-PLYP-D3(BJ)": 9.12, "CCSD(T)": 9.18}, "agreement": "They agree on its sign, and span 0.37 eV (4% of ωB97M-V's).", "of_which_eV": {"zero-point": -0.14, "spin–orbit": -0.03}}]}], "notes": ["In ωB97M-V the lowest dissociative ionisation here is e⁻ + La(OMe) → La⁺ + OCH3 + 2 e⁻, at 10.41 eV. It's the lowest in the other methods too.", "In ωB97M-V the lowest dissociative attachment here is e⁻ + La(OMe) → La + OCH3⁻, at 3.45 eV. It's the lowest in the other methods too."]}, "structures": [{"species": "La(OMe)", "spin": "singlet", "spins_relaxed": ["singlet", "triplet"], "electronic_energies_of_other_low_spins_over_this_one_eV": {"triplet": {"ωB97M-V": 0.4, "PBE0-D3(BJ)": 0.14, "r²SCAN-D4": 0.08, "B2GP-PLYP-D3(BJ)": 0.36}}, "starts_relaxed": {"by the learned potential": 50, "by DFT": 10}, "in_ωB97X-D3(BJ)": {"parts": [{"part": "La", "count": 1, "Hirshfeld_charge_e": 0.28}, {"part": "OMe", "count": 1, "distances_Å": {"La–O": 2.082}, "Hirshfeld_charge_e": -0.28}], "zero_point_energy_eV": 1.115, "harmonic_wavenumbers_cm⁻¹": "130 133 445 1179 1181 1182 1482 1504 1504 3032 3104 3104", "atoms_Å": "La 0.000 0.000 0.000; C 0.277 1.755 -2.997; O 0.164 1.047 -1.791; H 0.397 2.825 -2.800; H 1.146 1.405 -3.563; H -0.620 1.610 -3.608"}}, {"species": "La(OMe)⁺", "spin": "doublet", "⟨S²⟩_in_ωB97M-V": 0.75, "starts_relaxed": {"by the learned potential": 14, "by DFT": 3}, "in_ωB97X-D3(BJ)": {"parts": [{"part": "La", "count": 1, "Hirshfeld_charge_e": 1.2, "Hirshfeld_spin": 1.0}, {"part": "OMe", "count": 1, "distances_Å": {"La–O": 2.058}, "Hirshfeld_charge_e": -0.19, "Hirshfeld_spin": 0.0}], "zero_point_energy_eV": 1.123, "harmonic_wavenumbers_cm⁻¹": "141 145 471 1149 1177 1178 1485 1502 1503 3063 3148 3148", "atoms_Å": "La 0.000 0.000 0.000; C 0.247 1.744 -2.998; O 0.143 1.030 -1.775; H 0.354 2.811 -2.794; H 1.120 1.395 -3.554; H -0.651 1.580 -3.598"}}, {"species": "La(OMe)⁻", "spin": "doublet", "⟨S²⟩_in_ωB97M-V": 0.76, "spins_relaxed": ["doublet", "quartet"], "starts_relaxed": {"by the learned potential": 28, "by DFT": 6}, "in_ωB97X-D3(BJ)": {"parts": [{"part": "La", "count": 1, "Hirshfeld_charge_e": -0.57, "Hirshfeld_spin": 0.99}, {"part": "OMe", "count": 1, "distances_Å": {"La–O": 2.175}, "Hirshfeld_charge_e": -0.43, "Hirshfeld_spin": 0.01}], "zero_point_energy_eV": 1.09, "harmonic_wavenumbers_cm⁻¹": "93 99 378 1182 1182 1196 1477 1499 1500 2963 3006 3006", "atoms_Å": "La 0.000 0.000 0.000; C -1.665 3.119 -0.401; O -1.019 1.905 -0.249; H -2.732 2.984 -0.642; H -1.221 3.717 -1.212; H -1.612 3.724 0.518"}}], "notes_on_the_results": {"doubts": ["In the reference determinant of B2GP-PLYP-D3(BJ), La(OMe)⁻ is a mixture of spins (⟨S²⟩ is 0.94, against 0.75 for a pure doublet), which makes B2GP-PLYP-D3(BJ) less sure.", "In the reference determinant of CCSD(T), La is a mixture of spins (⟨S²⟩ is 1.19, against 0.75 for a pure doublet), which makes CCSD(T) and B2GP-PLYP-D3(BJ) less sure.", "The lowest state of La(OMe)⁺ at the neutral's structure differs from the neutral's by more than one electron's orbital, so a spectrum's first strong band may be another's.", "In the reference determinant of B2GP-PLYP-D3(BJ), La(OMe)⁻ at the neutral's structure is a mixture of spins (⟨S²⟩ is 0.92, against 0.75 for a pure doublet), which makes B2GP-PLYP-D3(BJ) less sure."]}, "run_times": ["search over shapes, conformers and spins, with the learned potential OrbMol-v2 (6 atoms): 19 s on 4 vCPUs (AMD EPYC).", "ωB97X-D3(BJ) relaxations of a neutral species, with its vibrations, and its single points in four functionals and with spin–orbit coupling, and its ions at that structure, its Hartree–Fock orbitals and its dipole in small fields, in PySCF, 3 runs (1 to 6 atoms): 64 to 723 s each on 4 vCPUs (AMD EPYC).", "CCSD(T) in a quadruple-zeta basis, in PySCF, 3 runs (6 atoms): 141 to 530 s each on 8 vCPUs (AMD EPYC).", "search over the ions' shapes, conformers and spins, with the learned potential OrbMol-v2, 2 runs (5 to 6 atoms): 18 to 34 s each on 4 vCPUs (AMD EPYC).", "ωB97X-D3(BJ) relaxations of a cation, with its vibrations, and its single points in four functionals and with spin–orbit coupling, in PySCF, 3 runs (1 to 6 atoms): 71 to 408 s each on 4 vCPUs (AMD EPYC, Intel Xeon).", "ωB97X-D3(BJ) relaxations of an anion, with its vibrations, and its single points in four functionals and with spin–orbit coupling, in PySCF, 3 runs (1 to 6 atoms): 70 to 680 s each on 4 vCPUs (AMD EPYC).", "CCSD(T) in a quadruple-zeta basis, in PySCF, 6 runs (1 to 5 atoms): 11 to 55 s each on 4 vCPUs (AMD EPYC).", "a repeat of a neutral's Hartree–Fock orbitals, in PySCF (6 atoms): 11 s on 16 vCPUs (AMD EPYC).", "a repeat of two charges' ωB97M-V single points, for the orbital between them, in PySCF (6 atoms): 43 s on 4 vCPUs (AMD EPYC)."]}